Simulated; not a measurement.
{"formula": "Zr7Ru3", "space_group": "P6_3mc", "property": "Mössbauer parameters", "of": {"nucleus": "99Ru"}, "method": {"name": "r²SCAN", "program": "dft", "known_error": "In our tests its isomer shifts missed 11 measured ones by 0.06 mm/s on average, of a range of 1.9."}, "notes": ["The parameters are for atoms at rest. Velocities are for the γ ray of 89.4 keV. The coupling is eQVzz, for the excited level's tabulated quadrupole moment Q of +231 mb (Stone, IAEA, INDC(NDS)-0833, 2021).", "The isomer shift is against Ru metal, from the density at the nucleus by a straight line that is fitted to the measured shifts of 11 sites. Four of those are complex ions, which we calculated in salts of our own choice. We haven't compared this nucleus's calculated couplings with measured ones."], "values": {"sites": {"Ru": {"isomer_shift_mm_per_s": 0.38, "quadrupole_coupling_mm_per_s": 1.03, "Vzz_1e21_V_per_m2": 13.2, "asymmetry": 0.8, "Vzz_axis": "at 51° to its shortest bond (to Zr)"}}}, "structure": {"cell": {"a": 9.11, "c": 5.742}, "sites": [["Zr", "2b", "1/3", "2/3", 0], ["Zr", "6c", 0.1283, 0.8717, 0.2062], ["Zr", "6c", 0.4634, 0.5366, 0.4921], ["Ru", "6c", 0.1887, 0.8113, 0.7456]], "relaxed_in": "r²SCAN", "starting_structure": "a calculated one from the Alexandria database"}, "ground_state": {"method": "r²SCAN", "program": "dft", "energy_above_hull_meV_per_atom": 93, "magnetic_order": "none"}, "notes_on_the_results": {"notes": ["By Löwdin's projections, Ru's d orbitals hold 7.51 electrons, and dxy + dx²−y² − (dxz + dyz)/2 − dz² is −0.02, with z along the axis of Vzz. These counts move charge from anions to cations, so they compare only between sites with like neighbours, and to about 0.03 electron. A positive imbalance makes Vzz more positive, but uneven p orbitals, which aren't counted, often outweigh it."]}, "run_times": {"this_property": ["r²SCAN single point with electric field gradients, 2 runs (20 atoms): 37 s (324 k-points) and 41 s (539 k-points) on 16 vCPUs (Intel Xeon).", "r²SCAN single point (20 atoms, 324 k-points): 42 s on 16 vCPUs (Intel Xeon).", "Together these used 32 vCPU-minutes."]}}